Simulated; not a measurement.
{"formula": "BaHf(PO4)2", "space_group": "C2/m", "property": "surface energy and band edges", "of": {"face": "(0 0 1)", "termination": "half a plane of Ba, with O at 0.80 Å beneath it as cut"}, "method": {"name": "r²SCAN on a slab, with HSE06 for the band edges that are marked so", "program": "dft", "known_error": "In our tests on ten faces, ionisation energies were on average 0.4 eV off in HSE06 and 0.8 in r²SCAN, and up to 1.1 and 1.7 too low (MgO), and seven faces' affinities 0.3 and 0.4 eV off on average, and up to 0.9 and 1.2; the surface energy is untested."}, "notes": ["The band edges are the crystal's own, and leave out the face's states in the gap.", "The cut leaves half of one plane on each side, and a face that ends in a whole plane can have very different values.", "The cut breaks 22.0 Ba–O (2.83 to 3.18 Å) bonds per nm², for the two new faces together.", "The slab is bare and stoichiometric. A learned potential (PET-OMat) chose its cut and starting positions, from which r²SCAN relaxed it, with its middle held. A reconstruction may have been missed.", "The values leave out spin–orbit coupling.", "The remaining notes are on the crystal's structure and ground state.", "The gap in r²SCAN is typically 20 to 30% too narrow, by our tests."], "structure": {"cell": {"a": 8.546, "b": 5.313, "c": 7.892, "beta": 93.46}, "sites": [["Ba", "2a", 0, 0, 0], ["Hf", "2c", 0, 0, 0.5], ["P", "4i", 0.3636, 0, 0.719], ["O", "4i", 0.2282, 0, 0.5828], ["O", "4i", 0.313, 0, 0.8991], ["O", "8j", 0.0349, 0.2637, 0.3111]], "relaxed_in": "r²SCAN", "starting_structure": "a calculated one from the Materials Project", "slab": {"atoms": 72, "thickness_A": 23.6, "surface_cell": {"a": 5.31, "b": 8.55, "gamma": 90.0}}}, "values": {"surface_energy_J_per_m2": 0.72, "ionisation_energy_eV": 4.66, "electron_affinity_eV": -0.96, "ionisation_energy_hse06_eV": 5.47, "electron_affinity_hse06_eV": -1.35, "filled_surface_states_above_valence_top_eV": 0.16, "tensile_surface_stress_averaged_over_directions_N_per_m": -0.9, "outer_atoms_move_out_from_slab_middle_A": {"Ba": -0.33}}, "ground_state": {"method": "r²SCAN", "program": "dft", "energy_above_hull_meV_per_atom": 0, "magnetic_order": "none"}, "notes_on_the_results": {"notes": ["The slab's lowest empty level lies 1.2 eV below the crystal's conduction band. It isn't counted as a state of the face, since it is bound by under 0.7 eV, if at all, and so probably spreads into the vacuum."]}, "run_times": {"this_property": ["The learned potential PET-OMat, first guess at the structure, which DFT may not use (12 atoms): 13 s on 4 vCPUs (AMD EPYC).", "The learned potential PET-OMat, screening and relaxations of candidate slabs, 3 runs (at most 128 atoms): from 1.9 min (1 face) to 12 min (14 faces) on 16 vCPUs (Intel Xeon), summing to 16 min.", "r²SCAN relaxation in a fixed cell, 6 runs (8 k-points, cell with vacuum): from 28 s (48 atoms, 7 steps) to 80 s (72 atoms, 8 steps) on 16 vCPUs (AMD EPYC), summing to 4.5 min.", "r²SCAN single point, 8 runs (cell with vacuum): from 11 s (48 atoms, 6 k-points) to 46 s (72 atoms, 8 k-points) on 16 vCPUs (AMD EPYC), summing to 3.6 min.", "r²SCAN single point, 4 runs: from 10 s (12 atoms, 64 k-points) to 32 s (48 atoms, 6 k-points, cell with vacuum) on 4 vCPUs (AMD EPYC), summing to 71 s.", "r²SCAN single point with band energies, 3 runs (72 atoms, cell with vacuum): from 78 s (12 k-points, bands at 22 k-points) to 84 s (8 k-points, bands at 18 k-points) on 16 vCPUs (AMD EPYC), summing to 4.0 min.", "r²SCAN single point with band energies, 2 runs (12 atoms, bands at 1 k-point): 6 s (48 k-points) and 8 s (30 k-points) on 4 vCPUs (AMD EPYC).", "HSE06 single point with band energies (12 atoms, 30 k-points, bands at 3 k-points): 12 s on 16 vCPUs (AMD EPYC).", "HSE06 single point, 3 runs (48 atoms, 6 k-points, cell with vacuum): 16 to 24 min each on 16 vCPUs (AMD EPYC), summing to 65 min.", "Together these used 25 vCPU-hours.", "These runs were for 3 cuts of its faces together."]}}